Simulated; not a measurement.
{"formula": "TlYMnSe3", "space_group": "Cmcm", "property": "magnetic ground state among collinear orders", "method": {"name": "r²SCAN+rVV10", "program": "dft", "known_error": "On insulators without a U in our tests, it told rightly whether a magnet has a net moment or is an antiferromagnet in 124 of 135, missed measured ordered moments by 0.4 μB on average, and gave an order to 9 of 22 that really have none. Its competing phases and elements may have used any of our builds. Put on one zero, their energies agreed within 0.13 meV per atom in nine of ten, but about one magnetic run in fifty ended in another state."}, "notes": ["The moments are spins alone, and a site's is that within a sphere whose radius is about 0.4 of its atom's shortest bond.", "The values with spin–orbit coupling rest on a further run, with no atom moved and the spins started along c. All the others leave it out.", "Without a U, the gap in r²SCAN+rVV10 of a compound with moments on an open d shell can be several times too narrow."], "caution": "Some of these results are doubtful; see the notes after them.", "structure": {"cell": {"a": 4.124, "b": 14.249, "c": 10.983}, "sites": [["Tl", "4c", 0, 0.2539, 0.25], ["Y", "4a", 0, 0, 0], ["Mn", "4c", 0, 0.5433, 0.25], ["Se", "4c", 0, 0.9379, 0.25], ["Se", "8f", 0, 0.3672, 0.5567]], "relaxed_in": "r²SCAN+rVV10", "starting_structure": "a calculated one from the Alexandria database"}, "values": {"magnetic_order": "antiferromagnetic", "kind_of_order_is_decided_in_this_method": true, "net_moment_μB_per_formula_unit": 0.0, "site_moments_μB": {"Mn": [4.1, -4.1]}, "with_spin_orbit": {"sizes_of_spin_moments_μB": {"Mn": 4.1}}, "without_it_on_the_same_k_points": {"sizes_of_spin_moments_μB": {"Mn": 4.1}}, "list_of_orders": [{"order": "the ground state's order (spins opposed in all of the Mn–Mn pairs at 4.15 Å, none at 5.64 Å and half at 7.41 Å)", "energy_meV_per_magnetic_atom": -74}, {"order": "spins opposed in all of the Mn–Mn pairs at 4.15 Å, half at 5.64 Å and half at 7.41 Å", "energy_meV_per_magnetic_atom": -65}, {"order": "spins opposed in all of the Mn–Mn pairs at 4.15 Å, all at 5.64 Å and half at 7.41 Å", "energy_meV_per_magnetic_atom": -54}, {"order": "spins opposed in none of the Mn–Mn pairs at 4.15 Å, all at 5.64 Å and all at 7.41 Å", "energy_meV_per_magnetic_atom": -40}, {"order": "parallel spins", "energy_meV_per_magnetic_atom": 0}]}, "ground_state": {"method": "r²SCAN+rVV10", "program": "dft", "energy_above_hull_meV_per_atom": 34}, "notes_on_the_results": {"notes": ["By their coarse meshes of k-points, the list's energies can be several meV off.", "Spins are opposed in all of the Mn–Mn pairs at 4.12 Å and in none at 5.63 Å. The spins form alternating (110) layers, 4.0 Å apart.", "This is the lowest state found from nine collinear starts. The list's distances and energies, per Mn, are from rougher runs with fewer k-points, on the structure relaxed from parallel spins. With the two compared states relaxed and with the full k-points, this state lies 77 meV per Mn below parallel spins. The list leaves out further states, from −39 up."]}}